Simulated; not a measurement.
{"formula": "GaAlSb2", "space_group": "P-4m2", "property": "barrier to an ion's migration", "of": {"ion": "Al", "charge": 3, "mechanism": "vacancy", "path": "the easiest"}, "method": {"name": "r²SCAN+rVV10 in a supercell, on paths from nudged elastic bands in the learned potential PET-MAD", "program": "The DFT code, with UPET 0.3.1 and ASE 3.30 for the paths"}, "notes": ["The barrier is the least energy, above the lowest form of one isolated vacancy, at which the hops that were found join into an endless path. The energy to make the vacancy, its binding to other defects, and zero-point motion are left out.", "The supercell has 64 atoms and repeats every 12.3 Å, with the crystal's lattice held. The vacancy is made by removing Al³⁺, against a uniform background charge, so no polaron goes with it. A real vacancy may take a lower charge than that.", "The potential's own values and the size corrections come from structures that the learned potential PET-MAD relaxed and DFT didn't. The potential was trained on r²SCAN, and has no notion of charge.", "Each energy has its own size correction, for the strain between the defect and its periodic copies, which the potential finds in a cell of 320 atoms. By a sum over point charges, the charge's interaction with its copies makes the barrier too high by about 1.2 eV divided by the static permittivity, which wasn't calculated.", "The search follows a limited number of forms and hops, and can miss a lower path.", "Fixed settings of the search for hops, unless a run says otherwise: BFGS relaxes the defect's forms to 0.015 eV/Å or for 150 steps, whichever comes first. A band starts with 5 to 9 images between its ends, and has springs of 1 eV/Å² and the improved tangent. FIRE moves it to 0.3 eV/Å or for 25 steps, and then, with its top image climbing and looser limits for the others, to 0.04 eV/Å or for 80 steps. A band that passes a resting place is split there. A top image that hasn't settled is then moved on its own, by BFGS. A hop is given up if its ends relax to other places, if over 0.12 eV/Å is left on its top image, or if an atom jumps over 2.2 Å between images. In a larger cell BFGS relaxes each form and saddle to 0.01 eV/Å or for 110 steps, with a saddle kept from moving along its band. Any band still running 120 minutes into the search is stopped, and so is any relaxation at 180 minutes.", "Fixed settings of DFT's correction of a hop: it takes up to 10 quasi-Newton steps, which start from the potential's force constants and move no atom over 0.2 Å. They end once the next is predicted to change the energy by under 0.02 eV, or 0.06 after the last that is allowed, and that change is added. A saddle whose first forces reach 0.15 eV/Å (rms) is also tested by a step off it, if any step is left.", "The values leave out spin–orbit coupling.", "The remaining notes are on the crystal's structure and ground state.", "Without spin–orbit coupling, a narrow gap in r²SCAN+rVV10 of a compound of Sb, Te, Hg or Tl can be too wide as well as too narrow.", "With spin–orbit coupling a gap in r²SCAN+rVV10 is usually too narrow, so it needn't be nearer the real one than the gap without."], "structure": {"cell": {"a": 4.338, "c": 6.129}, "sites": [["Ga", "1a", 0, 0, 0], ["Al", "1c", 0.5, 0.5, 0.5], ["Sb", "2g", 0, 0.5, 0.2487]], "relaxed_in": "r²SCAN+rVV10", "starting_structure": "an ordered model of a disordered alloy, made by putting other elements into a structure from the Materials Project or the Crystallography Open Database and relaxing it with the learned potential PET-OMat"}, "values": {"barrier_eV": 1.71, "path_crosses_the_crystal": "in the ab plane", "hops_calculated_in_DFT": [{"between": "two Al sites", "length_Å": 4.34, "direction": "along a", "saddle_above_the_lowest_form_eV": 1.71}], "neighbours_of_the_moving_ion": {"at_the_limiting_saddle": "3 Sb at 2.55 to 2.72 Å, 2 more Sb at 3.42 Å and 2 Ga at 3.54 Å", "nearest_other_atom_there": "Sb at 4.01 Å", "nearest_Sb_there_had_they_not_moved": "2.24 to 2.81 Å", "nearest_Sb_when_it_is_on_its_lattice_site": "4 at 2.66 Å"}, "size_correction_in_the_barrier_eV": 0.0, "by_the_learned_potential_alone": {"barrier_eV": 1.49, "energies_along_the_limiting_hop_without_size_correction_eV": [0.0, 0.27, 1.09, 1.49, 1.46, 1.41, 1.44, 1.28, 0.75, 0.2, 0.0], "limiting_hop_bows_by_Å": 0.9}}, "ground_state": {"method": "r²SCAN+rVV10", "program": "dft", "energy_above_hull_meV_per_atom": 4, "magnetic_order": "none"}, "notes_on_the_results": {"notes": ["In the potential, and before any correction for the cell's size, the limiting hop has a resting place on the way, 0.08 eV below the saddle.", "On the potential's vacancy and saddle, r²SCAN+rVV10 found forces of 0.15 eV/Å (rms). Relaxing them in r²SCAN+rVV10 moved atoms by up to 0.38 Å. That took 1 step for the vacancy and 2 steps for the saddle.", "Joining hops into one network in all three directions takes 2.83 eV, by a calculation that rests partly on structures which only the potential relaxed. The search tries no hop longer than 6.3 Å, and the 2.83 eV hop is nearly that long, so it may have missed a lower path. The 2.83 eV is by Al's own sites alone, and a path by way of Ga's is probably lower.", "In the supercell the potential has 1.49 eV for the saddle that limits its own easiest path, and on the same structures, with no atom moved, a second potential, PET-OMat, has 1.39 eV."]}, "run_times": {"this_property": ["The learned potential PET-MAD, relaxations and nudged elastic bands for a vacancy's hops (63 atoms, at least 3 paths, minima and saddles relaxed again with 319 atoms): 8.5 min on 16 vCPUs (AMD EPYC).", "The learned potential PET-MAD, finite-difference Hessian to precondition DFT's steps, 2 runs (63 atoms): 57 to 58 s each on 4 vCPUs (AMD EPYC).", "r²SCAN+rVV10 single point, 2 runs (63 atoms, 4 k-points, charged cell): 41 to 44 s each on 4 vCPUs (Intel Xeon).", "r²SCAN+rVV10 single point, 4 runs (63 atoms, 4 k-points, charged cell): 16 to 41 s each on 16 vCPUs, summing to 89 s.", "Together these used 2.9 vCPU-hours."]}}